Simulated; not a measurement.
{"formula": "Li3B7O12", "space_group": "P-1", "property": "Seebeck coefficient against doping and temperature", "of": {"carriers": "holes"}, "method": {"name": "Boltzmann equation at a constant relaxation time, on HSE06's bands with spin–orbit coupling, as our own script fitted them to its levels and r²SCAN's", "program": "The DFT code and BoltzTraP2 26.3.1", "known_error": "In our only tests with gaps over 1 eV in r²SCAN, on three oxides and TiCoSb, whose gaps reach 2.2 eV, it fell short of all 14 measured coefficients, typically by a third. Our checks add no k-points between the lines that a note describes, so a value can occasionally be off by several times what they show, above all where many bands cross near an edge, as in a supercell."}, "notes": ["Each mass is that of one parabolic band with as many holes and the same conductivity or Seebeck coefficient.", "While one sign of carrier conducts, the coefficient depends on how the relaxation time changes with energy, and not on its length. The second set of values has scattering in proportion to the density of states, which in doped crystals missed measurements by more, nearly always falling short, and sometimes had the wrong sign.", "The highest power factor is sought among the dopings of 10¹⁷ to 10²¹ per cm³ that give the coefficient the carriers' own sign, and leave the Fermi level within 0.5 eV of the gap.", "Doping only moves the Fermi level in the static crystal's bands, which is crude at 10²¹ per cm³. Phonon drag and polarons are left out, and whether the crystal can be so doped or so heated isn't calculated.", "The remaining notes are on the crystal's structure and ground state.", "The gap in r²SCAN is typically 20 to 30% too narrow, by our tests."], "caution": "Some of these results are doubtful; see the notes after them.", "structure": {"cell": {"a": 6.492, "b": 7.845, "c": 8.52, "alpha": 91.9, "beta": 104.94, "gamma": 99.4}, "sites": [["Li", "2i", 0.0153, 0.3063, 0.1858], ["Li", "2i", 0.2181, 0.8006, 0.5301], ["Li", "2i", 0.4859, 0.9238, 0.1929], ["B", "2i", 0.0435, 0.7096, 0.1866], ["B", "2i", 0.0935, 0.0362, 0.7021], ["B", "2i", 0.2146, 0.137, 0.9944], ["B", "2i", 0.2494, 0.1322, 0.4632], ["B", "2i", 0.2665, 0.504, 0.7724], ["B", "2i", 0.3862, 0.5735, 0.2122], ["B", "2i", 0.4419, 0.275, 0.2762], ["O", "2i", 0.0358, 0.8293, 0.3176], ["O", "2i", 0.0509, 0.1364, 0.3542], ["O", "2i", 0.0594, 0.2385, 0.9742], ["O", "2i", 0.0643, 0.4676, 0.7921], ["O", "2i", 0.2253, 0.0284, 0.8687], ["O", "2i", 0.2614, 0.056, 0.6074], ["O", "2i", 0.2718, 0.7049, 0.1904], ["O", "2i", 0.3166, 0.4147, 0.2565], ["O", "2i", 0.3275, 0.6587, 0.7129], ["O", "2i", 0.3604, 0.1362, 0.1425], ["O", "2i", 0.4089, 0.3898, 0.8137], ["O", "2i", 0.4401, 0.1988, 0.4305]], "relaxed_in": "r²SCAN", "starting_structure": "a measured one from the Crystallography Open Database"}, "values": {"net_doping_per_cm3": [1e+18, 1e+19, 1e+20, 1e+21], "seebeck_coefficient_microvolt_per_K": {"300 K": [719, 520, 322, 119], "600 K": [755, 557, 358, 154], "900 K": [783, 584, 386, 186]}, "seebeck_coefficient_with_scattering_by_density_of_states_microvolt_per_K": {"300 K": [686, 488, 291, 109], "600 K": [756, 557, 359, 164], "900 K": [790, 591, 393, 196]}, "seebeck_coefficient_by_axis_microvolt_per_K": {"best conducting": {"300 K": [726, 528, 329, 124], "600 K": [761, 562, 364, 160], "900 K": [786, 588, 389, 189]}, "second": {"300 K": [701, 502, 304, 103], "600 K": [735, 537, 337, 131], "900 K": [762, 564, 365, 164]}, "third": {"300 K": [686, 488, 290, 89], "600 K": [747, 549, 350, 156], "900 K": [812, 613, 416, 228]}}, "conductivity_over_relaxation_time_1e18_per_ohm_m_s": {"300 K": [0.004, 0.04, 0.4, 3.4], "600 K": [0.0026, 0.026, 0.26, 2.2], "900 K": [0.002, 0.02, 0.2, 1.8]}, "conductivity_over_relaxation_time_by_axis_1e18_per_ohm_m_s": {"best conducting": {"300 K": [0.0088, 0.087, 0.86, 7.6], "600 K": [0.006, 0.06, 0.59, 5.2], "900 K": [0.0046, 0.046, 0.46, 4.2]}, "second": {"300 K": [0.0029, 0.029, 0.28, 2.2], "600 K": [0.0016, 0.016, 0.16, 1.3], "900 K": [0.0011, 0.011, 0.11, 0.94]}, "third": {"300 K": [0.00045, 0.0045, 0.043, 0.31], "600 K": [0.00024, 0.0024, 0.024, 0.19], "900 K": [0.00019, 0.0019, 0.019, 0.17]}}, "fermi_level_below_the_valence_band_top_eV": {"300 K": [-0.16, -0.1, -0.04, 0.03], "600 K": [-0.37, -0.26, -0.14, 0.0], "900 K": [-0.6, -0.42, -0.24, -0.05]}, "conductivity_mass_in_electron_masses": {"300 K": [7.0, 7.0, 7.1, 8.4], "600 K": [11, 11, 11, 13], "900 K": [14, 14, 14, 16]}, "seebeck_mass_in_electron_masses": {"300 K": [5.7, 5.7, 5.6, 4.5], "600 K": [3.8, 3.8, 3.7, 3.2], "900 K": [3.1, 3.1, 3.1, 2.8]}, "highest_power_factor_over_relaxation_time_1e10_W_per_m_K2_s": {"300 K": 6.1, "600 K": 5.7, "900 K": 6.1}, "doping_at_that_power_factor_per_cm3": {"300 K": 4e+20, "600 K": 6e+20, "900 K": 9e+20}, "seebeck_coefficient_at_that_power_factor_microvolt_per_K": {"300 K": 195, "600 K": 199, "900 K": 196}, "gap_of_these_bands_eV": 7.46}, "ground_state": {"method": "r²SCAN", "program": "dft", "energy_above_hull_meV_per_atom": 0, "magnetic_order": "none"}, "notes_on_the_results": {"notes": ["The holes are so heavy that they may hop rather than move in bands, which the calculation assumes.", "The bands are r²SCAN's, corrected by a fit to HSE06's own levels at 37 k-points. Near the edges the fit misses a point that is left out of it by about 1 meV, on average.", "The bands have a gap of 7.46 eV, against a gap of 6.23 eV in r²SCAN with spin–orbit coupling.", "Within 0.3 eV of their top, the valence bands have maxima at the zone-boundary point k = (0, 0.5, −0.5) (one valley) and at the zone-boundary point k = (0, 0.5, 0) (one valley, 0.16 eV lower). Here k is in the reciprocal axes of the conventional cell. Valleys with a barrier of under 15 meV between them count as one. Where two bands cross, the interpolation can make the crossing look like a valley.", "The sums count the calculated bands' states within 1.2 eV of the band edges, with BoltzTraP2's limit on the Fermi function's argument (fd._FD_XMAX) set to 60. For the second set, our script finds the mean squared velocity at each energy in bins of 0.005 meV, on up to eight randomly shifted k-meshes.", "BoltzTraP2 interpolated the bands from 1,380 k-points that symmetry leaves distinct, and misses further points near the edges by about 1 meV. The crystal's lattice planes lie up to 8.2 Å apart, so each k-point near a band edge was put on a line of 16 across the zone, at right angles to those planes. As a check, the sums were repeated with lines of half as many, and with a Fourier series that is smoother from one line to the next, each time with other random shifts. That changes the given tables of Seebeck coefficients and conductivities by 2% or less, with a coefficient's size taken as at least 86 μV/K and at most 500.", "The values without an axis are for grains of all orientations side by side. In so low a symmetry the axes are the conductivity's principal ones, which are found anew at each doping and temperature. It can conduct under 5% as well along the third as it does at best, so the coefficient there is of little use."]}, "run_times": {"this_property": ["r²SCAN+SOC single point with band energies, 22 runs (44 atoms, 24 k-points): from 1.7 min (bands at 7 k-points) to 19 min (bands at 75 k-points) on 16 vCPUs, summing to 3.5 h.", "Gaussian-process model of a hybrid's correction to the bands, 3 runs: 1 to 3 s each on 4 vCPUs (Intel Xeon), summing to 6 s.", "HSE06+SOC single point with band energies, 4 runs (44 atoms, 12 k-points, light settings): from 10 min (bands at 6 k-points) to 39 min (bands at 9 k-points) on 32 vCPUs (AMD EPYC), summing to 93 min.", "BoltzTraP2, band interpolation and Boltzmann transport, 3 runs (44 atoms, 16 bands): from 33 s (692 irreducible k-points) to 37 s (1,380 irreducible k-points) on 4 vCPUs (AMD EPYC), summing to 1.8 min.", "BoltzTraP2, band interpolation and search for valleys (44 atoms, 16 bands, 186 irreducible k-points): 6 s on 4 vCPUs (AMD EPYC).", "Together these used 107 vCPU-hours."]}}